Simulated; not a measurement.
{"formula": "BaLaCo2O6", "space_group": "P4/mmm", "property": "vacancy", "of": {"defect": "La vacancy", "charge": 0}, "method": {"name": "r²SCAN+U (U = 2.3 eV on Co) supercell, relaxed in a fixed cell", "program": "dft", "known_error": ""}, "notes": ["It is in an antiferromagnetic supercell of 80 atoms that repeats every 11.0 Å.", "No start put an electron or a hole on a chosen atom, so a lower state in which one is trapped may have been missed.", "In the compound the chemical potential of La is at most its element's, and wherever it is lower, the vacancy costs less by as much.", "The remaining notes are on the crystal's structure and ground state.", "r²SCAN+U can choose the wrong magnetic order, or give one to a crystal that really has none."], "caution": "Some of these results are doubtful; see the notes after them.", "values": {"formation_energy_with_its_atom_put_in_its_element_eV": 12.86, "the_same_with_no_atom_moved_eV": 14.56, "element_as": "double hcp La (space group P6_3/mmc)", "change_of_net_moment_muB": 0.0}, "structure": {"cell": {"a": 3.953, "c": 7.661}, "sites": [["Ba", "1a", 0, 0, 0], ["La", "1b", 0, 0, 0.5], ["Co", "2h", 0.5, 0.5, 0.2509], ["O", "1c", 0.5, 0.5, 0], ["O", "1d", 0.5, 0.5, 0.5], ["O", "4i", 0, 0.5, 0.269]], "relaxed_in": "r²SCAN+U (U = 2.3 eV on Co)", "starting_structure": "a calculated one from the Materials Project"}, "ground_state": {"method": "r²SCAN+U", "program": "dft", "energy_above_hull_meV_per_atom": 69, "magnetic_order": "antiferromagnetic"}, "notes_on_the_results": {"notes": ["Relaxing moves the nearest atoms: 12 O by 0.14 Å outwards on average.", "A learned potential (PET-OMat) finds the crystal itself ready to distort, which may be its own error, so DFT started from the undistorted crystal. Other minima weren't looked for, and one may be lower.", "The remaining notes are on the crystal's structure and ground state.", "Learned potentials relaxed some other structures of this formula and put them higher, and DFT didn't calculate them, so one may still be lower.", "The crystal comes out as a metal with its U, which suits insulators: a U favours moments, and an order of charges or orbitals that would open a gap can be missed."]}, "run_times": {"this_property": ["The learned potential PET-OMat, relaxations of a supercell with a vacancy (79 atoms, 1 defect position): 37 s on 16 vCPUs (AMD EPYC).", "r²SCAN+U relaxation in a fixed cell, 2 runs (16 k-points, spin-polarised): 2.1 min (79 atoms, 7 steps) and 2.2 min (80 atoms, 5 steps) on 16 vCPUs (AMD EPYC).", "r²SCAN+U single point, 3 runs (spin-polarised): from 19 s (10 atoms, 1,152 k-points) to 4.9 min (79 atoms, 144 k-points) on 16 vCPUs (AMD EPYC), summing to 6.3 min.", "r²SCAN+U single point (10 atoms, 128 k-points, spin-polarised): 14 s on 4 vCPUs (AMD EPYC).", "Together these used 3.0 vCPU-hours.", "Its runs, timed or not, include those on the perfect crystal, but not any shared ones behind its element's energy."]}}